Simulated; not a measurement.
{"formula": "Ga2V3O8", "space_group": "C2/c", "property": "infrared spectrum", "method": {"name": "r²SCAN+U (U = 1 eV on V), from the harmonic vibrations at Γ and the Born charges, with those charges from Berry phases, and with the electronic permittivity in HSE06", "program": "dft", "known_error": "In our tests of r²SCAN on 200 measured infrared and Raman lines of 41 crystals, half of the frequencies were within 1.6% and nine in ten within 7%, soft ones worst, but no intensity was compared with a measurement; none of those tests was on a magnet."}, "notes": ["In our tests HSE06's electronic permittivity was 5% below the measured one in MnO, and 7 to 25% below PBEsol+U's in four oxides.", "By symmetry, the optical modes are 17Ag + 19Bg, seen in Raman spectra alone; and 19Au + 20Bu, seen in infrared spectra alone.", "Only a few kinds of bond are examined in naming a mode's motion, so it may also stretch others.", "The lines are at their harmonic, transverse frequencies. Stability away from Γ wasn't calculated. Intensities are areas, averaged over directions and for a mole of the formula as it's written. A relative one has the largest as 100, and is null where symmetry forbids the line. Brackets give the direction of the field that is absorbed. Only the main shares of the kinetic energy are given.", "The remaining notes are on the crystal's structure and ground state.", "In our tests on oxides, the gap in r²SCAN with a U missed measured ones by 0.5 eV on average, and was about as often too wide as too narrow.", "r²SCAN+U can choose the wrong magnetic order, or give one to a crystal that really has none.", "With a U, an order of the d orbitals can distort a crystal far more than it really does."], "caution": "Some of these results are doubtful; see the notes after them.", "values": {"infrared_active_lines": 39, "strongest_line_cm-1": 471, "its_intensity_km_per_mol": 1678, "total_intensity_km_per_mol": 12605, "highest_polar_longitudinal_frequency_cm-1": 805, "lines": [{"frequency_cm-1": 109, "symmetry": "Ag", "relative_intensity": null, "raman_active": true, "kinetic_energy": "Ga 52%, V 32%, O 15%"}, {"frequency_cm-1": 132, "symmetry": "Bg", "relative_intensity": null, "raman_active": true, "kinetic_energy": "V 44%, Ga 33%, O 23%"}, {"frequency_cm-1": 138, "symmetry": "Au (∥ b)", "relative_intensity": 2, "raman_active": false, "kinetic_energy": "Ga 59%, V 23%, O 18%"}, {"frequency_cm-1": 146, "symmetry": "Bu (⊥ b)", "relative_intensity": 2, "raman_active": false, "kinetic_energy": "V 49%, Ga 36%"}, {"frequency_cm-1": 149, "symmetry": "Bg", "relative_intensity": null, "raman_active": true, "kinetic_energy": "V 43%, Ga 42%, O 16%"}, {"frequency_cm-1": 159, "symmetry": "Bu (⊥ b)", "relative_intensity": 6, "raman_active": false, "kinetic_energy": "Ga 44%, V 44%"}, {"frequency_cm-1": 171, "symmetry": "Bg", "relative_intensity": null, "raman_active": true, "kinetic_energy": "Ga 71%, V 16%"}, {"frequency_cm-1": 171, "symmetry": "Bu (⊥ b)", "relative_intensity": 6, "raman_active": false, "kinetic_energy": "V 61%, Ga 29%"}, {"frequency_cm-1": 175, "symmetry": "Ag", "relative_intensity": null, "raman_active": true, "kinetic_energy": "Ga 66%, O 32%"}, {"frequency_cm-1": 178, "symmetry": "Au (∥ b)", "relative_intensity": 13, "raman_active": false, "kinetic_energy": "V 38%, Ga 36%, O 26%"}, {"frequency_cm-1": 180, "symmetry": "Bg", "relative_intensity": null, "raman_active": true, "kinetic_energy": "Ga 66%, V 20%"}, {"frequency_cm-1": 187, "symmetry": "Bu (⊥ b)", "relative_intensity": 0, "raman_active": false, "kinetic_energy": "V 77%, O 21%"}, {"frequency_cm-1": 189, "symmetry": "Au (∥ b)", "relative_intensity": 13, "raman_active": false, "kinetic_energy": "Ga 53%, O 34%"}, {"frequency_cm-1": 207, "symmetry": "Ag", "relative_intensity": null, "raman_active": true, "kinetic_energy": "Ga 50%, V 39%"}, {"frequency_cm-1": 213, "symmetry": "Au (∥ b)", "relative_intensity": 0, "raman_active": false, "kinetic_energy": "V 78%"}, {"frequency_cm-1": 223, "symmetry": "Bu (⊥ b)", "relative_intensity": 0, "raman_active": false, "kinetic_energy": "O 57%, Ga 24%, V 19%"}, {"frequency_cm-1": 230, "symmetry": "Bg", "relative_intensity": null, "raman_active": true, "kinetic_energy": "O 49%, V 49%"}, {"frequency_cm-1": 232, "symmetry": "Ag", "relative_intensity": null, "raman_active": true, "kinetic_energy": "V 50%, Ga 36%"}, {"frequency_cm-1": 239, "symmetry": "Au (∥ b)", "relative_intensity": 2, "raman_active": false, "kinetic_energy": "V 71%, O 22%"}, {"frequency_cm-1": 260, "symmetry": "Bg", "relative_intensity": null, "raman_active": true, "kinetic_energy": "O 45%, V 37%, Ga 18%"}, {"frequency_cm-1": 265, "symmetry": "Ag", "relative_intensity": null, "raman_active": true, "kinetic_energy": "O 64%, Ga 21%"}, {"frequency_cm-1": 270, "symmetry": "Bg", "relative_intensity": null, "raman_active": true, "kinetic_energy": "O 75%, V 22%"}, {"frequency_cm-1": 279, "symmetry": "Bu (⊥ b)", "relative_intensity": 8, "raman_active": false, "kinetic_energy": "V 60%, O 39%"}, {"frequency_cm-1": 282, "symmetry": "Au (∥ b)", "relative_intensity": 0, "raman_active": false, "kinetic_energy": "O 58%, V 37%"}, {"frequency_cm-1": 297, "symmetry": "Ag", "relative_intensity": null, "raman_active": true, "kinetic_energy": "O 74%, Ga 16%"}, {"frequency_cm-1": 307, "symmetry": "Bu (⊥ b)", "relative_intensity": 47, "raman_active": false, "kinetic_energy": "O 58%, Ga 22%, V 20%"}, {"frequency_cm-1": 323, "symmetry": "Bu (⊥ b)", "relative_intensity": 17, "raman_active": false, "kinetic_energy": "O 68%, V 32%"}, {"frequency_cm-1": 324, "symmetry": "Bg", "relative_intensity": null, "raman_active": true, "kinetic_energy": "O 79%, V 17%", "motion": "stretches V–O"}, {"frequency_cm-1": 335, "symmetry": "Au (∥ b)", "relative_intensity": 2, "raman_active": false, "kinetic_energy": "O 39%, V 37%, Ga 24%"}, {"frequency_cm-1": 337, "symmetry": "Bu (⊥ b)", "relative_intensity": 5, "raman_active": false, "kinetic_energy": "O 81%", "motion": "stretches V–O"}, {"frequency_cm-1": 349, "symmetry": "Ag", "relative_intensity": null, "raman_active": true, "kinetic_energy": "O 96%"}, {"frequency_cm-1": 350, "symmetry": "Au (∥ b)", "relative_intensity": 20, "raman_active": false, "kinetic_energy": "O 57%, V 38%"}, {"frequency_cm-1": 368, "symmetry": "Bg", "relative_intensity": null, "raman_active": true, "kinetic_energy": "O 66%, V 21%"}, {"frequency_cm-1": 372, "symmetry": "Au (∥ b)", "relative_intensity": 2, "raman_active": false, "kinetic_energy": "O 53%, V 25%, Ga 22%"}, {"frequency_cm-1": 392, "symmetry": "Bu (⊥ b)", "relative_intensity": 87, "raman_active": false, "kinetic_energy": "O 54%, V 27%, Ga 19%", "motion": "stretches V–O"}, {"frequency_cm-1": 394, "symmetry": "Ag", "relative_intensity": null, "raman_active": true, "kinetic_energy": "O 82%"}, {"frequency_cm-1": 401, "symmetry": "Bg", "relative_intensity": null, "raman_active": true, "kinetic_energy": "O 62%, V 31%", "motion": "stretches V–O"}, {"frequency_cm-1": 405, "symmetry": "Bu (⊥ b)", "relative_intensity": 18, "raman_active": false, "kinetic_energy": "V 52%, O 37%"}, {"frequency_cm-1": 408, "symmetry": "Au (∥ b)", "relative_intensity": 0, "raman_active": false, "kinetic_energy": "O 41%, V 41%, Ga 18%"}, {"frequency_cm-1": 421, "symmetry": "Bu (⊥ b)", "relative_intensity": 0, "raman_active": false, "kinetic_energy": "V 56%, O 34%"}, {"frequency_cm-1": 427, "symmetry": "Bg", "relative_intensity": null, "raman_active": true, "kinetic_energy": "O 76%, V 21%", "motion": "stretches V–O"}, {"frequency_cm-1": 428, "symmetry": "Ag", "relative_intensity": null, "raman_active": true, "kinetic_energy": "O 60%, V 26%"}, {"frequency_cm-1": 431, "symmetry": "Bu (⊥ b)", "relative_intensity": 41, "raman_active": false, "kinetic_energy": "O 56%, V 40%", "motion": "stretches V–O"}, {"frequency_cm-1": 445, "symmetry": "Au (∥ b)", "relative_intensity": 3, "raman_active": false, "kinetic_energy": "O 85%", "motion": "stretches V–O"}, {"frequency_cm-1": 447, "symmetry": "Bg", "relative_intensity": null, "raman_active": true, "kinetic_energy": "O 74%, V 18%", "motion": "stretches V–O"}, {"frequency_cm-1": 450, "symmetry": "Au (∥ b)", "relative_intensity": 0, "raman_active": false, "kinetic_energy": "O 90%", "motion": "stretches V–O"}, {"frequency_cm-1": 457, "symmetry": "Bg", "relative_intensity": null, "raman_active": true, "kinetic_energy": "O 82%"}, {"frequency_cm-1": 460, "symmetry": "Bu (⊥ b)", "relative_intensity": 45, "raman_active": false, "kinetic_energy": "O 77%, V 20%", "motion": "stretches V–O"}, {"frequency_cm-1": 462, "symmetry": "Ag", "relative_intensity": null, "raman_active": true, "kinetic_energy": "O 94%"}, {"frequency_cm-1": 471, "symmetry": "Bu (⊥ b)", "relative_intensity": 100, "raman_active": false, "kinetic_energy": "O 77%, V 21%", "motion": "stretches V–O"}, {"frequency_cm-1": 472, "symmetry": "Ag", "relative_intensity": null, "raman_active": true, "kinetic_energy": "O 89%", "motion": "stretches V–O"}, {"frequency_cm-1": 480, "symmetry": "Au (∥ b)", "relative_intensity": 0, "raman_active": false, "kinetic_energy": "O 94%", "motion": "stretches V–O"}, {"frequency_cm-1": 488, "symmetry": "Bg", "relative_intensity": null, "raman_active": true, "kinetic_energy": "O 79%", "motion": "stretches V–O"}, {"frequency_cm-1": 507, "symmetry": "Bu (⊥ b)", "relative_intensity": 42, "raman_active": false, "kinetic_energy": "O 86%", "motion": "stretches V–O"}, {"frequency_cm-1": 521, "symmetry": "Au (∥ b)", "relative_intensity": 25, "raman_active": false, "kinetic_energy": "O 88%", "motion": "stretches V–O"}, {"frequency_cm-1": 538, "symmetry": "Bg", "relative_intensity": null, "raman_active": true, "kinetic_energy": "O 84%", "motion": "stretches V–O"}, {"frequency_cm-1": 545, "symmetry": "Ag", "relative_intensity": null, "raman_active": true, "kinetic_energy": "O 97%", "motion": "stretches V–O"}, {"frequency_cm-1": 550, "symmetry": "Au (∥ b)", "relative_intensity": 65, "raman_active": false, "kinetic_energy": "O 83%, V 16%", "motion": "stretches V–O"}, {"frequency_cm-1": 569, "symmetry": "Ag", "relative_intensity": null, "raman_active": true, "kinetic_energy": "O 93%", "motion": "stretches V–O"}, {"frequency_cm-1": 598, "symmetry": "Bg", "relative_intensity": null, "raman_active": true, "kinetic_energy": "O 92%", "motion": "stretches Ga–O and V–O"}, {"frequency_cm-1": 601, "symmetry": "Ag", "relative_intensity": null, "raman_active": true, "kinetic_energy": "O 92%", "motion": "stretches V–O and Ga–O"}, {"frequency_cm-1": 602, "symmetry": "Bu (⊥ b)", "relative_intensity": 43, "raman_active": false, "kinetic_energy": "O 87%", "motion": "stretches V–O and Ga–O"}, {"frequency_cm-1": 630, "symmetry": "Au (∥ b)", "relative_intensity": 25, "raman_active": false, "kinetic_energy": "O 88%", "motion": "stretches V–O and Ga–O"}, {"frequency_cm-1": 637, "symmetry": "Bu (⊥ b)", "relative_intensity": 24, "raman_active": false, "kinetic_energy": "O 87%", "motion": "stretches V–O and Ga–O"}, {"frequency_cm-1": 642, "symmetry": "Bg", "relative_intensity": null, "raman_active": true, "kinetic_energy": "O 92%", "motion": "stretches Ga–O and V–O"}, {"frequency_cm-1": 649, "symmetry": "Ag", "relative_intensity": null, "raman_active": true, "kinetic_energy": "O 94%", "motion": "stretches Ga–O and V–O"}, {"frequency_cm-1": 660, "symmetry": "Bu (⊥ b)", "relative_intensity": 51, "raman_active": false, "kinetic_energy": "O 90%", "motion": "stretches Ga–O and V–O"}, {"frequency_cm-1": 669, "symmetry": "Au (∥ b)", "relative_intensity": 0, "raman_active": false, "kinetic_energy": "O 95%", "motion": "stretches Ga–O and V–O"}, {"frequency_cm-1": 681, "symmetry": "Bg", "relative_intensity": null, "raman_active": true, "kinetic_energy": "O 88%", "motion": "stretches Ga–O and V–O"}, {"frequency_cm-1": 686, "symmetry": "Ag", "relative_intensity": null, "raman_active": true, "kinetic_energy": "O 92%", "motion": "stretches Ga–O and V–O"}, {"frequency_cm-1": 715, "symmetry": "Bu (⊥ b)", "relative_intensity": 7, "raman_active": false, "kinetic_energy": "O 95%", "motion": "stretches V–O and Ga–O"}, {"frequency_cm-1": 718, "symmetry": "Au (∥ b)", "relative_intensity": 22, "raman_active": false, "kinetic_energy": "O 91%", "motion": "stretches Ga–O and V–O"}, {"frequency_cm-1": 732, "symmetry": "Bg", "relative_intensity": null, "raman_active": true, "kinetic_energy": "O 92%", "motion": "stretches Ga–O and V–O"}, {"frequency_cm-1": 739, "symmetry": "Au (∥ b)", "relative_intensity": 4, "raman_active": false, "kinetic_energy": "O 95%", "motion": "stretches Ga–O and V–O"}, {"frequency_cm-1": 753, "symmetry": "Ag", "relative_intensity": null, "raman_active": true, "kinetic_energy": "O 100%", "motion": "stretches Ga–O and V–O"}]}, "structure": {"cell": {"a": 5.902, "b": 11.497, "c": 8.255, "beta": 90.3}, "sites": [["Ga", "8f", 0.2472, 0.129, 0.3867], ["V", "4c", 0.25, 0.25, 0], ["V", "4e", 0, 0.3897, 0.25], ["V", "4e", 0, 0.8833, 0.25], ["O", "8f", 0.002, 0.3659, 0.4753], ["O", "8f", 0.0062, 0.1333, 0.9864], ["O", "8f", 0.24, 0.4974, 0.2397], ["O", "8f", 0.2488, 0.2582, 0.2464]], "relaxed_in": "r²SCAN+U (U = 1 eV on V)", "starting_structure": "a calculated one from the Alexandria database"}, "ground_state": {"method": "r²SCAN+U", "program": "dft", "energy_above_hull_meV_per_atom": 27, "magnetic_order": "ferrimagnetic", "kind_of_order_is_decided_in_this_method": false}, "notes_on_the_results": {"notes": ["The second strongest line, at 392 cm⁻¹, is 87% as strong as the strongest, so a small error could make them change places.", "The Born charges, as means over directions and each element's atoms, are 3.32 for Ga, 3.92 for V and −2.30 for O. A line's dipole needn't follow from the mean Born charges, since their principal values run from 1.92 to 6.88 for V and from −3.48 to −1.21 for O.", "The remaining notes are on the crystal's structure and ground state.", "The crystal's relaxation began in space group Cmce with 26 atoms in the primitive cell, and didn't keep that symmetry.", "The magnetic order is undecided, since the lowest states are too close to rank with confidence.", "The gap depends on the order: in r²SCAN+U and on the same k-points, another state, with opposed spins and no net moment, has a gap that is 0.11 eV wider.", "Against the structure on which the magnetic orders were first compared, the lowest one's relaxation shifts atoms by up to 0.07 Å."]}, "run_times": {"this_property": ["r²SCAN+U finite-difference Γ-point phonons with their ground state (26 atoms, 160 k-points, spin-polarised): 38 min on 16 vCPUs (AMD EPYC).", "r²SCAN+U single point with Berry-phase polarisation, 40 runs (26 atoms, 245 k-points, spin-polarised): 43 s to 3.7 min each on 16 vCPUs, summing to 77 min.", "HSE06 single point (26 atoms, 36 k-points, spin-polarised): 6.9 min on 16 vCPUs (AMD EPYC).", "HSE06 DFPT permittivity and Born charges with their ground state (26 atoms, 36 k-points, further k-points of its own for the field's response, spin-polarised): 10 min on 32 vCPUs (Intel Xeon).", "Together these used 38 vCPU-hours."]}}